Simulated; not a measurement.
{"formula": "ZrVO4F", "space_group": "C2/m", "property": "relaxed structure and formation energy", "method": {"name": "r²SCAN", "program": "dft", "known_error": "On oxides and halides in our tests, it missed measured formation enthalpies by 0.07 eV per atom and volumes by 1% on average. Its competing phases and elements may have used any of our builds. Put on one zero, their energies agreed within 0.13 meV per atom in nine of ten, but about one magnetic run in fifty ended in another state."}, "notes": ["A learned potential took the relaxation's first steps, and DFT finished it. No distortion of lower symmetry was looked for, except any that an order of spins or orbitals brings, so the crystal may be unstable against one.", "The hull is built from a list of measured and predicted phases of these elements, in the same method. Most of those were relaxed by a learned potential and then loosely by DFT, which in a few left the potential's cell as it was.", "In our tests the cohesive energies of 22 transition metals missed by 0.4 eV per atom on average, and a compound carries its elements' errors in proportion.", "A label such as O1 counts that element's sites, in the structure's order.", "Our list of phases has no other structure of this formula, so none was compared.", "In our tests on thirteen oxides of pentavalent V, the gap in r²SCAN was from 13% narrower than the measured one to 30% wider, and more often wider."], "structure": {"cell": {"a": 9.01, "b": 6.784, "c": 6.507, "beta": 108.56}, "sites": [["Zr", "4i", 0.2148, 0, 0.1036], ["V", "4i", 0.3476, 0, 0.71], ["O", "4i", 0.252, 0, 0.4448], ["O", "4i", 0.4578, 0, 0.2356], ["O", "8j", 0.2061, 0.3087, 0.1509], ["F", "4i", 0.0165, 0, 0.8296]], "relaxed_in": "r²SCAN", "before_relaxation": {"source": "a calculated one from the Alexandria database", "space_group": "C2/m", "cell": {"a": 9.151, "b": 6.884, "c": 6.604, "beta": 108.61}, "sites": [["Zr", "4i", 0.2152, 0, 0.1035], ["V", "4i", 0.3473, 0, 0.7097], ["O", "4i", 0.2522, 0, 0.4424], ["O", "4i", 0.4571, 0, 0.233], ["O", "8j", 0.2074, 0.3085, 0.1509], ["F", "4i", 0.0163, 0, 0.83]]}}, "values": {"formation_energy_eV_per_atom": -3.189, "energy_above_hull_meV_per_atom": 0, "cohesive_energy_eV_per_atom": 6.42, "band_gap_eV": 3.06, "gap_is_direct": false, "least_direct_gap_eV": 3.22, "density_g_per_cm3": 3.97, "volume_Å3_per_atom": 13.47, "magnetic_order": "none", "dimensions_of_bonding": 3, "is_polar": false, "nearest_neighbours_Å": {"V–O": 1.67, "Zr–F": 2.08, "Zr–O": 2.08}, "neighbours": {"Zr": "6 O at 2.08 to 2.38 Å and 2 F at 2.08 and 2.26 Å", "V": "4 O (2 at 1.67 and 2 at 1.74 Å) [VO₄ tetrahedron, angles 97 to 114°]", "O1": "1 V at 1.67 Å and 1 Zr at 2.14 Å (V–O–Zr 159°)", "O2": "1 V at 1.67 Å and 1 Zr at 2.08 Å (V–O–Zr 169°)", "O3": "1 V at 1.74 Å and 2 Zr at 2.12 and 2.38 Å", "F": "2 Zr at 2.08 and 2.26 Å (115° apart)"}, "shortest_distances_of_other_pairs_Å": {"Zr–V": 3.15, "Zr–Zr": 3.67, "V–V": 3.9}, "lowest_mixture_of_other_formulas": [{"formula": "ZrV2O7", "space_group": "Pa-3", "share_of_atoms": 0.714, "formation_energy_eV_per_atom": -2.892, "structure_is_from": "the Materials Project"}, {"formula": "ZrF4", "space_group": "P2_1/c", "share_of_atoms": 0.179, "formation_energy_eV_per_atom": -4.045, "structure_is_from": "the Materials Project"}, {"formula": "ZrO2", "space_group": "P2_1/c", "share_of_atoms": 0.107, "formation_energy_eV_per_atom": -3.742, "structure_is_from": "the Materials Project"}], "energy_above_that_mixture_meV_per_atom": 0}, "notes_on_the_results": {"notes": ["Through its 6 O and 2 F, Zr shares edges with 3 Zr and 1 V, and corners with 4 V. Through its 4 O, V shares an edge with 1 Zr, and corners with 4 Zr.", "The formation energy is relative to ω-Zr (lower in r²SCAN than its usual form), bcc V, O₂ molecules and F₂ molecules.", "No moments survive from a start with parallel spins.", "The band gap is indirect, from Γ to the zone-boundary point k = (0, 0, 0.5). The least direct gap lies at a point near k = (0.06, 0, −0.31). Here k is in the reciprocal axes of the conventional cell."]}, "run_times": {"relaxation_and_ground_state": ["The learned potential PET-OMat, first guess at the structure, which DFT may not use (14 atoms): 12 s on 4 vCPUs (AMD EPYC).", "r²SCAN single point, 2 runs (14 atoms): 13 s (48 k-points, spin-polarised) and 21 s (192 k-points) on 4 vCPUs (AMD EPYC).", "r²SCAN relaxation (14 atoms, 48 k-points, 7 steps): 19 s on 4 vCPUs (AMD EPYC).", "r²SCAN single point with band energies (14 atoms, 48 k-points, bands at 106 k-points): 10 s on 16 vCPUs (AMD EPYC).", "r²SCAN single point with band energies (14 atoms, 48 k-points, bands at 45 k-points): 17 s on 4 vCPUs (AMD EPYC).", "Together these used 8.1 vCPU-minutes."]}}